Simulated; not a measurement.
{"formula": "Ti6Sn2C", "space_group": "Fm-3m", "property": "electric field gradients and quadrupole couplings", "method": {"name": "r²SCAN", "program": "dft", "known_error": "In our tests on 74 crystals, 83 quadrupole couplings of various elements lay typically 10% from the measured ones, and within 25% four times in five, though small ones can be far off."}, "notes": ["The gradients are for atoms at rest. Vzz is the tensor's principal value of largest size. A coupling is the size of eQVzz/h, for the isotope's tabulated quadrupole moment Q (Stone, IAEA, INDC(NDS)-0833, 2021).", "Spin–orbit coupling is left out, which can move the gradients at and beside Sn. In our tests it moved some heavy elements' by next to nothing, and Bi's in Bi₂Se₃ by over half."], "caution": "The crystal's structure or ground state is in some doubt; see the notes after the results.", "values": {"sites": {"Ti": {"Vzz_1e21_V_per_m2": -9.22, "asymmetry": 0.0, "Vzz_axis": "along ⟨100⟩ (towards a neighbouring C)", "isotope": "49Ti", "quadrupole_coupling_size_MHz": 55.1, "highest_NQR_line_MHz": 11.8}, "Sn": {"Vzz_1e21_V_per_m2": 0.0}, "C": {"Vzz_1e21_V_per_m2": 0.0}}}, "structure": {"cell": {"a": 8.368}, "sites": [["Ti", "24e", 0.256, 0, 0], ["Sn", "8c", 0.25, 0.25, 0.25], ["C", "4a", 0, 0, 0]], "relaxed_in": "r²SCAN", "starting_structure": "a calculated one from the Alexandria database"}, "ground_state": {"method": "r²SCAN", "program": "dft", "energy_above_hull_meV_per_atom": 28, "magnetic_order": "none"}, "notes_on_the_results": {"notes": ["Among the atoms of Ti, Vzz lies along 3 different directions.", "The remaining notes are on the crystal's structure and ground state.", "Another structure of this formula, one built by analogy with a form of Ti₆Sn₂N, in space group P-3m1, lies 21 meV per atom below the crystal."]}, "run_times": {"this_property": ["r²SCAN single point with electric field gradients, 2 runs (9 atoms): 10 s (11×11×11 k-mesh) and 17 s (14×14×14 k-mesh) on 4 vCPUs (AMD EPYC)."]}}